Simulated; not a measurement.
{"formula": "Y12ZrIn3", "space_group": "P4/mmm", "property": "Bader charges", "method": {"name": "r²SCAN, with Bader's analysis of the density", "program": "our DFT code", "known_error": "In our tests on over 100 crystals, our DFT code's and VASP's mean charges of an element differed by 0.01 e in the median, and by about 0.3 e at most, in perchlorates, where our DFT code's match a calculation with all the electrons."}, "notes": ["Sites are numbered by element in the order of the structure's list, and are given only where an element's atoms differ by 0.05 e or more.", "A Bader charge is not an oxidation state: in a salt it's usually smaller, and in an alloy it also counts how the atoms share the space.", "Our own script averages the atoms' charges, and gives any maximum of the density on a bond between two like atoms of a non-metal or metalloid to those atoms.", "Electrons between the atoms, as in an electride, count as an atom's unless the density has a maximum there.", "The remaining notes are on the crystal's structure and ground state.", "r²SCAN can give a metal moments that are too large, or that the real one lacks, and can choose the wrong order."], "structure": {"cell": {"a": 4.872, "c": 19.78}, "sites": [["Y", "1a", 0, 0, 0], ["Y", "1b", 0, 0, 0.5], ["Y", "2g", 0, 0, 0.2537], ["Y", "4i", 0, 0.5, 0.1266], ["Y", "4i", 0, 0.5, 0.3763], ["Zr", "1c", 0.5, 0.5, 0], ["In", "1d", 0.5, 0.5, 0.5], ["In", "2h", 0.5, 0.5, 0.2539]], "relaxed_in": "r²SCAN", "starting_structure": "a calculated one from the Alexandria database"}, "values": {"mean_charges_e": {"Y": 0.75, "Zr": -2.21, "In": -2.28}, "charges_of_unlike_sites_e": {"Y1": 0.87, "Y2": 0.73, "Y3": 0.54, "Y4": 0.82, "Y5": 0.78}, "mean_basin_volumes_Å3": {"Y": 24.0, "Zr": 47.6, "In": 44.5}}, "ground_state": {"method": "r²SCAN", "program": "our DFT code", "energy_above_hull_meV_per_atom": 64, "magnetic_order": "ferrimagnetic"}, "run_times": {"this_property": ["Our DFT code, r²SCAN single point with Bader charges (16 atoms, 484 k-points, spin-polarised): 95 s on 16 vCPUs (AMD EPYC)."]}}